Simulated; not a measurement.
{"formula": "SrZnF4", "space_group": "I4_1/a", "property": "point defect", "of": {"defect": "interstitial H"}, "method": {"name": "HSE06 supercell at one k-point, with the atoms held where r²SCAN left them after a search in PBEsol, and corrected for its size", "program": "VASP 6.6.1, with our DFT code for the band gap and the permittivities, and pydefect 0.10.1 for the correction", "known_error": "Hydrogen's levels were 0.09 eV from measured ones on average in eight semiconductors, though in wide gaps it came out deep where a shallow state is also seen."}, "notes": ["Charges from +1 to −1 were calculated, in a supercell of 60 atoms whose images lie 10.4 Å apart. There, at one mean-value k-point, away from Γ, VASP relaxed eleven defect structures with PBEsol, and then, with r²SCAN, the best at each charge that the defect held. A relaxation stops, often at its first step in the second functional, once it is predicted to gain under 4 meV more in the first or 8 meV in the second, and that gain is counted. One that runs out of steps may have up to 50 meV left. The size correction (after Kumagai and Oba) uses a static permittivity of 8.0 to 11.6 by axis.", "Only its likeliest places were calculated, so a lower one may have been missed. Only the nearest neighbours are listed, so longer bonds may be left out.", "The remaining notes are on the crystal's structure and ground state.", "The gap of a halide in r²SCAN is typically 25 to 35% too narrow, by our tests."], "caution": "Some of these results are doubtful; see the notes after them.", "values": {"host_band_gap_eV": 7.6, "stable_charges": [1, -1], "transition_levels": [{"charges": "+1/-1", "above_valence_band_eV": 5.49, "below_conduction_band_eV": 2.11}]}, "structure": {"origin_choice": 2, "cell": {"a": 5.445, "c": 11.635}, "sites": [["Sr", "4a", 0, 0.25, 0.125], ["Zn", "4b", 0, 0.25, 0.625], ["F", "16f", 0.1638, -0.0036, 0.7103]], "relaxed_in": "r²SCAN", "starting_structure": "a measured one from the Crystallography Open Database"}, "ground_state": {"method": "r²SCAN", "program": "our DFT code", "energy_above_hull_meV_per_atom": 17, "magnetic_order": "none"}, "notes_on_the_results": {"notes": ["VASP then ran HSE06 on three of the defect's structures and on the perfect cell, with the atoms held. Those are the states that were stable in r²SCAN or might become so, and the hybrid hasn't tested any other charge. The valence-band top is the perfect cell's highest level, moved by r²SCAN's step from its k-point to the true top, and the gap of 7.6 eV is HSE06's by our DFT code.", "As the Fermi level rises through the gap, the defect's charge goes from +1 to −1. (+1/−1) lies 5.49 eV above the valence-band top and 2.11 eV below the conduction-band bottom. It takes more than one electron at once (negative U), and there the charge 0 lies 1.56 eV higher.", "Counting from the valence-band top, the study from r²SCAN's energies, in the same gap, has (+1/−1) at 5.29 eV.", "At a charge of +1, it has 2 F at 1.13 to 1.16 Å. At a charge of −1, it has 2 Zn at 1.71 to 1.77 Å, and 2 F atoms have moved 0.9 Å away from it.", "HSE06 often makes so wide a gap too narrow, by a few tenths of an eV or, in the widest, by over 2 eV, so levels may lie further from one edge or both than is given, and one just inside the true gap may be missed.", "Another form of this crystal is 2 meV per atom lower, so this one may be unstable to a distortion that this supercell can't hold."]}, "run_times": {"this_property": ["Our DFT code, r²SCAN single point (12 atoms, 75 k-points): 8 s on 4 vCPUs (AMD EPYC).", "Our DFT code, HSE06 single point with band energies (12 atoms, 32 k-points, bands at 1 k-point): 25 s on 16 vCPUs (AMD EPYC).", "Our DFT code, r²SCAN single point with band energies (12 atoms, 128 k-points, bands at 4 k-points): 9 s on 4 vCPUs (AMD EPYC).", "Our DFT code, r²SCAN DFPT Γ-point phonons, permittivity and Born charges with their ground state (12 atoms, 75 k-points, further k-points of its own for the field's response): 16 s on 16 vCPUs (AMD EPYC).", "pydefect, finite-size charge corrections, 13 runs: 2 to 3 s each on 4 vCPUs (AMD EPYC), summing to 31 s.", "Its runs, timed or not, include those on the perfect crystal, and the semilocal search for the defect's structures."]}}